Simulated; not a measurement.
{"formula": "Tl2SrNb2O7", "space_group": "C2/m", "property": "Bader charges", "method": {"name": "r²SCAN+rVV10, with Bader's analysis of the density", "program": "our DFT code", "known_error": "In our tests on over 100 crystals, our DFT code's and VASP's mean charges of an element differed by 0.01 e in the median, and by about 0.3 e at most, in perchlorates, where our DFT code's match a calculation with all the electrons."}, "notes": ["Sites are numbered by element in the order of the structure's list, and are given only where an element's atoms differ by 0.05 e or more.", "A Bader charge is not an oxidation state: in a salt it's usually smaller, and in an alloy it also counts how the atoms share the space.", "Our own script averages the atoms' charges, and gives any maximum of the density on a bond between two like atoms of a non-metal or metalloid to those atoms.", "The values leave out spin–orbit coupling.", "The remaining notes are on the crystal's structure and ground state.", "The gap in r²SCAN+rVV10 is typically 20 to 30% too narrow, by our tests."], "values": {"mean_charges_e": {"Tl": 0.75, "Sr": 1.64, "Nb": 2.85, "O": -1.26}, "charges_of_unlike_sites_e": {"O1": -1.36, "O2": -1.17, "O3": -1.29}, "mean_basin_volumes_Å3": {"Tl": 26.1, "Sr": 15.6, "Nb": 8.9, "O": 13.3}}, "structure": {"cell": {"a": 5.648, "b": 5.617, "c": 11.442, "beta": 100.63}, "sites": [["Tl", "4i", 0.1884, 0, 0.3945], ["Sr", "2a", 0, 0, 0], ["Nb", "4i", 0.4152, 0, 0.8145], ["O", "2b", 0, 0.5, 0], ["O", "4i", 0.3798, 0, 0.6497], ["O", "8j", 0.1907, 0.2523, 0.8325]], "relaxed_in": "r²SCAN+rVV10", "starting_structure": "a calculated one from the Alexandria database"}, "ground_state": {"method": "r²SCAN+rVV10", "program": "our DFT code", "energy_above_hull_meV_per_atom": 0, "magnetic_order": "none"}, "run_times": {"this_property": ["Our DFT code, r²SCAN+rVV10 single point with Bader charges (12 atoms, 256 k-points): 16 s on 16 vCPUs (Intel Xeon)."]}}